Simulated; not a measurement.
{"formula": "Ba3AgAu", "space_group": "Pnma", "property": "Bader charges", "method": {"name": "r²SCAN, with Bader's analysis of the density", "program": "our DFT code", "known_error": "In our tests on over 100 crystals, our DFT code's and VASP's mean charges of an element differed by 0.01 e in the median, and by about 0.3 e at most, in perchlorates, where our DFT code's match a calculation with all the electrons."}, "notes": ["Sites are numbered by element in the order of the structure's list, and are given only where an element's atoms differ by 0.05 e or more.", "A Bader charge is not an oxidation state: in a salt it's usually smaller, and in an alloy it also counts how the atoms share the space.", "Our own script averages the atoms' charges, and gives any maximum of the density on a bond between two like atoms of a non-metal or metalloid to those atoms.", "Electrons between the atoms, as in an electride, count as an atom's unless the density has a maximum there.", "The values leave out spin–orbit coupling."], "structure": {"cell": {"a": 13.137, "b": 4.793, "c": 12.923}, "sites": [["Ba", "4c", 0.047, 0.25, 0.1345], ["Ba", "4c", 0.2296, 0.25, 0.8048], ["Ba", "4c", 0.3903, 0.25, 0.0609], ["Ag", "4c", 0.3034, 0.25, 0.5075], ["Au", "4c", 0.4923, 0.25, 0.8117]], "relaxed_in": "r²SCAN", "starting_structure": "a calculated one from the Alexandria database"}, "values": {"mean_charges_e": {"Ba": 1.02, "Ag": -1.49, "Au": -1.58}, "charges_of_unlike_sites_e": {"Ba1": 1.07, "Ba2": 0.99, "Ba3": 1.01}, "mean_basin_volumes_Å3": {"Ba": 35.8, "Ag": 49.7, "Au": 46.1}}, "ground_state": {"method": "r²SCAN", "program": "our DFT code", "energy_above_hull_meV_per_atom": 32, "magnetic_order": "none"}, "run_times": {"this_property": ["Our DFT code, r²SCAN single point with Bader charges (20 atoms, 108 k-points): 45 s on 16 vCPUs (Intel Xeon)."]}}